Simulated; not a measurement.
{"formula": "Cd5TeS4", "space_group": "I-4m2", "property": "surface energy and band edges", "of": {"face": "(0 0 1)", "terminations": ["half a plane of Cd, with S at 1.41 Å, Cd at 2.81 Å, S at 4.20 Å, Cd at 5.60 Å, S at 6.99 Å, Cd at 8.39 Å and S at 9.79 Å beneath it as cut", "half a plane of Cd, with Te at 1.79 Å beneath it as cut"]}, "method": {"name": "r²SCAN+rVV10 on a slab, with HSE06 for the band edges that are marked so", "program": "dft", "known_error": "In our tests on ten faces, ionisation energies were on average 0.4 eV off in HSE06 and 0.8 in r²SCAN, and up to 1.1 and 1.7 too low (MgO), and seven faces' affinities 0.3 and 0.4 eV off on average, and up to 0.9 and 1.2; the surface energy is untested."}, "notes": ["The band edges are the crystal's own, and leave out the face's states in the gap, which either side may hold.", "The cut leaves half of one plane on each side, and a face that ends in a whole plane can have very different values.", "The cut breaks 5.5 Cd–S (2.55 Å) and 5.5 Cd–Te (2.78 Å) bonds per nm², for the two new faces together.", "The slab's two sides differ, so its energy and stress are their means, and any pair of numbers is in the order of the terminations.", "The slab is bare and stoichiometric. A learned potential (PET-OMat) chose its cut and starting positions, from which r²SCAN+rVV10 relaxed it, with its middle held. A reconstruction may have been missed.", "The remaining notes are on the crystal's structure and ground state.", "Without spin–orbit coupling, a narrow gap in r²SCAN+rVV10 of a compound of Sb, Te, Hg or Tl can be too wide as well as too narrow.", "With spin–orbit coupling a gap in r²SCAN+rVV10 is usually too narrow, so it needn't be nearer the real one than the gap without."], "caution": "Some of these results are doubtful; see the notes after them.", "values": {"mean_surface_energy_J_per_m2": 0.58, "ionisation_energy_eV": [5.37, 5.19], "electron_affinity_eV": [4.46, 4.29], "ionisation_energy_hse06_eV": [5.57, 5.4], "electron_affinity_hse06_eV": [4.19, 4.02], "filled_surface_states_above_valence_top_eV": 0.11, "mean_tensile_surface_stress_averaged_over_directions_N_per_m": -0.2, "outer_atoms_move_out_from_slab_middle_A": [{"Cd": -1.18}, {"Cd": -1.54}]}, "structure": {"cell": {"a": 4.256, "c": 29.538}, "sites": [["Cd", "2a", 0, 0, 0], ["Cd", "4e", 0, 0, 0.1896], ["Cd", "4e", 0, 0, 0.4056], ["Te", "2c", 0, 0.5, 0.25], ["S", "4f", 0, 0.5, 0.0472], ["S", "4f", 0, 0.5, 0.6418]], "relaxed_in": "r²SCAN+rVV10", "starting_structure": "a calculated one from the Materials Project", "slab": {"atoms": 40, "thickness_A": 29.5, "surface_cell": {"a": 6.02, "b": 6.02, "gamma": 90.0}}}, "ground_state": {"method": "r²SCAN+rVV10", "program": "dft", "energy_above_hull_meV_per_atom": 23, "magnetic_order": "none"}, "notes_on_the_results": {"notes": ["Relaxing moves Cd atoms by up to 1.5 Å, so the values are of a face that has rearranged, and may no longer end as it was cut.", "The values leave out spin–orbit coupling, which takes the crystal's gap from 0.90 to 0.75 eV, and can move both band edges.", "The remaining notes are on the crystal's structure and ground state.", "Learned potentials relaxed some other structures of this formula and put them higher, and DFT didn't calculate them, so one may still be lower."]}, "run_times": {"this_property": ["The learned potential PET-OMat, first guess at the structure, which DFT may not use (10 atoms): 12 s on 4 vCPUs (AMD EPYC).", "The learned potential PET-OMat, screening and relaxations of candidate slabs, 4 runs (at most 128 atoms): from 34 s (1 face) to 8.9 min (14 faces) on 16 vCPUs, summing to 11 min.", "r²SCAN+rVV10 relaxation in a fixed cell, 5 runs (cell with vacuum): from 32 s (20 atoms, 16 k-points, 4 steps) to 3.6 min (80 atoms, 8 k-points, 5 steps) on 16 vCPUs, summing to 8.9 min.", "r²SCAN+rVV10 relaxation in a fixed cell (50 atoms, 6 k-points, cell with vacuum, 5 steps): 3.5 min on 4 vCPUs (Intel Xeon 6975P-C).", "r²SCAN+rVV10 single point, 9 runs: from 22 s (20 atoms, 9 k-points, cell with vacuum) to 4.8 min (50 atoms, 10 k-points, cell with vacuum) on 4 vCPUs, summing to 15 min.", "r²SCAN+rVV10 single point, 11 runs: from 25 s (50 atoms, 3 k-points, cell with vacuum) to 3.3 min (50 atoms, 52 k-points, cell with vacuum) on 16 vCPUs (AMD EPYC), summing to 15 min.", "r²SCAN+rVV10 single point with band energies, 3 runs (cell with vacuum): from 82 s (40 atoms, 25 k-points, bands at 20 k-points) to 4.8 min (80 atoms, 7 k-points, bands at 15 k-points) on 16 vCPUs (AMD EPYC), summing to 11 min.", "r²SCAN+rVV10 single point with band energies (10 atoms, 81 k-points, bands at 1 k-point): 15 s on 4 vCPUs (AMD EPYC).", "HSE06 single point with band energies (10 atoms, 81 k-points, bands at 1 k-point): 49 s on 16 vCPUs (AMD EPYC).", "HSE06 single point (50 atoms, 3 k-points, cell with vacuum): 46 min on 32 vCPUs (AMD EPYC).", "HSE06 single point, 2 runs (cell with vacuum): 7.8 min (20 atoms, 9 k-points) and 88 min (50 atoms, 4 k-points) on 16 vCPUs (AMD EPYC).", "Together these used 64 vCPU-hours.", "These runs were for 5 cuts of its faces together."]}}